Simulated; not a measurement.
{"formula": "Y2ScPd", "space_group": "P4/mmm", "property": "orbital make-up of the electronic states", "method": {"name": "r²SCAN, with Löwdin's projections of the states", "program": "our DFT code", "known_error": "In our tests on 61 crystals, our DFT code and VASP agreed within 0.05 eV on a centre and 1 point on a share nine times in ten, but another choice of orbitals often changes a share by 10 to 60% of itself, and typically moves a centre by 0.1 eV, or by 0.3 for an early metal's d and 0.7 for a metal's p."}, "notes": ["Our DFT code projects the states on free atoms' orbitals, made orthogonal by Löwdin's method, and our own script averages over energy, so counts and shares are approximate.", "A shell's centre is the mean energy of the middle 80% of its filled states, over all its element's atoms, and its marks are the means around their 10% and 90% points. Its count includes its share of the bonds, so a formally empty shell has one too.", "Energies are from the Fermi level, and states are counted down to −12 eV, or −17 for Y 4d and Sc 3d. A shell may have gaps between its marks, so its centre is a mean and needn't be a level. Weight in a distant band can pull a mark far out, and the centre too.", "Densities of states are of both spins, and are converged to about 5%, except beside narrow peaks and in dips. Those at the Fermi level are averaged over about 0.1 eV, so beside a steep edge they take in its tail.", "The rest of the states lies in shells that aren't named, such as most elements' outer s, or in no orbital, as between the atoms. Most metals' empty p shells aren't projected on, so their neighbours' counts and shares take in part of that weight.", "The d shells of Y and Sc are wide enough to take in part of the neighbours' states, so their weight in the filled states and at the Fermi level can be too high.", "The remaining notes are on the crystal's structure and ground state.", "r²SCAN can give a metal moments that are too large, or that the real one lacks, and can choose the wrong order."], "values": {"filled_shells": {"Y 4d": {"electrons_per_atom": 2.1, "centre_eV": -1.62, "lower_mark_eV": -3.7, "upper_mark_eV": -0.2}, "Sc 3d": {"electrons_per_atom": 1.7, "centre_eV": -0.81, "lower_mark_eV": -1.9, "upper_mark_eV": -0.2}, "Pd 4d": {"electrons_per_atom": 9.3, "centre_eV": -3.45, "lower_mark_eV": -4.0, "upper_mark_eV": -2.6}}, "states_at_the_fermi_level_per_eV_per_atom": 0.77, "mean_states_per_eV_per_atom_in_ranges_from_the_fermi_level": {"−1.5 to 0 eV": 0.87, "−0.3 to 0 eV": 0.82, "0 to 0.3 eV": 0.8, "0 to 1.5 eV": 1.21}, "shares_at_the_fermi_level_percent": {"Y 4d": 51, "Sc 3d": 26, "Pd 4d": 6, "the rest": 17}, "states_at_the_fermi_level_per_eV_per_atom_of_its_element": {"Y 4d": 0.78, "Sc 3d": 0.81, "Pd 4d": 0.17}}, "structure": {"cell": {"a": 3.537, "c": 8.186}, "sites": [["Y", "2g", 0, 0, 0.2934], ["Sc", "1c", 0.5, 0.5, 0], ["Pd", "1d", 0.5, 0.5, 0.5]], "relaxed_in": "r²SCAN", "starting_structure": "a calculated one from the Alexandria database"}, "ground_state": {"method": "r²SCAN", "program": "our DFT code", "energy_above_hull_meV_per_atom": 98, "magnetic_order": "ferromagnetic"}, "notes_on_the_results": {"notes": ["Within 1.5 eV of the Fermi level the density of states, per eV and atom and averaged over about 0.1 eV, is highest (1.74) at +1.25 eV. Within 1.5 eV of the Fermi level it is lowest (0.44) at the lower end of that range."]}, "run_times": {"this_property": ["Our DFT code, r²SCAN single point with density of states (4 atoms, 500 k-points, 2,888-point k-mesh for the density of states, spin-polarised): 28 s on 16 vCPUs (Intel Xeon)."]}}